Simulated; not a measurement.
{"formula": "ScMg2Au3", "space_group": "P4/mmm", "property": "Mössbauer parameters", "of": {"nucleus": "197Au"}, "method": {"name": "r²SCAN", "program": "dft", "known_error": "Those of linear gold(I) were 11 to 38% too small, and those of square-planar gold(III) up to 1.9 mm/s off, most of all where the measured one is near zero."}, "notes": ["Spin–orbit coupling is left out, which can move the gradients at and beside Au. In our tests it moved some heavy elements' by next to nothing, and Bi's in Bi₂Se₃ by over half.", "The line was fitted to shifts from −1.47 to +2.45 mm/s, so one outside that range may be further off."], "caution": "Some of these results are doubtful; see the notes after them.", "values": {"sites": {"Au1": {"isomer_shift_mm_per_s": null, "quadrupole_splitting_mm_per_s": -0.49, "Vzz_1e21_V_per_m2": -4.58, "asymmetry": 0, "Vzz_axis": "along c"}, "Au2": {"isomer_shift_mm_per_s": null, "quadrupole_splitting_mm_per_s": -0.12, "Vzz_1e21_V_per_m2": -1.1, "asymmetry": 0, "Vzz_axis": "along c"}}}, "structure": {"cell": {"a": 3.285, "c": 10.088}, "sites": [["Sc", "1a", 0, 0, 0], ["Mg", "2g", 0, 0, 0.3378], ["Au", "1d", 0.5, 0.5, 0.5], ["Au", "2h", 0.5, 0.5, 0.172]], "relaxed_in": "r²SCAN", "starting_structure": "a calculated one from the Alexandria database"}, "ground_state": {"method": "r²SCAN", "program": "dft", "energy_above_hull_meV_per_atom": 22, "magnetic_order": "none"}, "notes_on_the_results": {"notes": ["The parameters are for atoms at rest. Velocities are for the γ ray of 77.3 keV. The splitting has the sign of eQVzz, for the ground level's tabulated quadrupole moment Q of +547 mb (Stone, IAEA, INDC(NDS)-0833, 2021). A site's number counts its element's sites in the structure's order.", "At Au1 the isomer shift comes out as +4.39 mm/s.", "At Au1, a coarser mesh of k-points changes the quadrupole splitting by 0.04 mm/s.", "At Au2 the isomer shift comes out as +5.21 mm/s.", "At Au2, a coarser mesh of k-points changes the quadrupole splitting by 0.01 mm/s.", "By Löwdin's projections in the DFT code, Au1's d orbitals hold 9.84 electrons, and dxy + dx²−y² − (dxz + dyz)/2 − dz² is 0.00, with z along the axis of Vzz; Au2's d orbitals hold 9.71 electrons, and dxy + dx²−y² − (dxz + dyz)/2 − dz² is 0.00, with z along the axis of Vzz. These counts move charge from anions to cations, so they compare only between sites with like neighbours, and to about 0.03 electron. A positive imbalance makes Vzz more positive, but uneven p orbitals, which aren't counted, often outweigh it.", "The isomer shift is against a source in Pt, from the density at the nucleus by a straight line that is fitted to the measured shifts of 12 sites. It misses those by nearly a fifth of their range, so the shift isn't given as a value.", "The remaining notes are on the crystal's structure and ground state.", "Another structure of this formula, one from Alexandria in space group P-3m1, lies 14 meV per atom below the crystal."]}, "run_times": {"this_property": ["r²SCAN single point with electric field gradients (6 atoms, 3,610 k-points): 1.7 min on 4 vCPUs (Intel Xeon).", "r²SCAN single point with electric field gradients on a coarser k-mesh as a check (6 atoms, 1,800 k-points): 13 s on 4 vCPUs (Intel Xeon).", "r²SCAN single point (6 atoms, 864 k-points): 19 s on 4 vCPUs (Intel Xeon).", "Together these used 9.0 vCPU-minutes."]}}